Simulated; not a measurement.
{"formula": "Al8C3N4", "space_group": "R-3m", "property": "surface energy and work function", "of": {"face": "(0 0 0 1)", "termination": "Al, with C at 0.38 Å beneath it as cut"}, "method": {"name": "r²SCAN on a slab", "program": "dft", "known_error": "In our r²SCAN tests, work functions were 0.2 eV too low on average and up to 0.7 (37 faces of 16 crystals), and five elements' mean surface energies within 21% of measurement; compounds' are untested."}, "notes": ["The surface stress is rough: in our test on one face of a metal, it went from 0.8 to 1.9 N/m with the mesh and the thickness.", "The cut breaks 22.4 Al–C (2.21 Å) bonds per nm², for the two new faces together.", "The slab is bare and stoichiometric. A learned potential (PET-OMat) chose its cut and starting positions, from which r²SCAN relaxed it. A reconstruction may have been missed, and no other thickness was tried."], "values": {"surface_energy_J_per_m2": 1.14, "work_function_eV": 3.7, "tensile_surface_stress_averaged_over_directions_N_per_m": 2.7, "outer_atoms_move_out_from_slab_middle_A": {"Al": -0.07}}, "structure": {"cell": {"a": 3.213, "c": 55.345}, "sites": [["Al", "6c", 0, 0, 0.0627], ["Al", "6c", 0, 0, 0.1501], ["Al", "6c", 0, 0, 0.2252], ["Al", "6c", 0, 0, 0.3158], ["C", "3a", 0, 0, 0], ["C", "6c", 0, 0, 0.1901], ["N", "6c", 0, 0, 0.0958], ["N", "6c", 0, 0, 0.2826]], "relaxed_in": "r²SCAN", "starting_structure": "a measured one from the Crystallography Open Database", "slab": {"atoms": 15, "thickness_A": 18.4, "surface_cell": {"a": 3.21, "b": 3.21, "gamma": 120.0}}}, "ground_state": {"method": "r²SCAN", "program": "dft", "energy_above_hull_meV_per_atom": 115, "magnetic_order": "none"}, "run_times": {"this_property": ["The learned potential PET-OMat, first guess at the structure, which DFT may not use (15 atoms): 10 s on 4 vCPUs (AMD EPYC).", "The learned potential PET-OMat, screening and relaxations of candidate slabs, 3 runs (at most 112 atoms): from 52 s (1 face) to 3.6 min (15 faces) on 16 vCPUs, summing to 5.5 min.", "r²SCAN relaxation in a fixed cell, 3 runs (cell with vacuum): from 12 s (15 atoms, 144 k-points, 4 steps) to 3.0 min (60 atoms, 24 k-points, 4 steps) on 16 vCPUs, summing to 5.0 min.", "r²SCAN single point (15 atoms, 289 k-points, cell with vacuum): 7 s on 4 vCPUs (AMD EPYC).", "r²SCAN single point, 5 runs: from 7 s (15 atoms, 1,156 k-points) to 63 s (60 atoms, 51 k-points, cell with vacuum) on 16 vCPUs, summing to 2.9 min.", "Together these used 3.6 vCPU-hours.", "These runs were for 3 cuts of its faces together."]}}